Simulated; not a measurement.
{"formula": "ScTiSnC", "space_group": "P6_3mc", "property": "optical response and colour of a metal", "method": {"name": "r²SCAN", "program": "dft", "known_error": "In our tests on 21 metals, its reflectance near 633 nm missed the measured one by 4 percentage points in the median, but by 19 to 28 in copper, TiN and AuAl₂, and in an earlier test by 38 in VN."}, "notes": ["The spectrum is that of independent particles, without local fields or spin–orbit coupling. The free electrons' damping isn't calculated, but taken as 0.1 eV. The transitions between bands are smeared by 0.1 eV, and their lifetimes, which would smooth peaks and dips, are left out.", "A reflectance is a flat surface's at normal incidence, and the colour is that of its mirror reflection in daylight. They and ε are means over polarisations. The film is free-standing and has that mean ε, and the sunlight is AM1.5G. The sphere is far smaller than the wavelength, and a value for a range is a mean over photon energy. The dip is the lowest clear local minimum from 390 to 750 nm, and its place is only rough.", "The lowest plasmon is taken as the first energy at which ε₁ rises through zero with an ε₂ under 2, or under 5 if that zero is sharp. The strongest peak of energy loss can lie far higher."], "structure": {"cell": {"a": 3.25, "c": 14.305}, "sites": [["Sc", "2b", "1/3", "2/3", 0], ["Ti", "2b", "1/3", "2/3", 0.337], ["Sn", "2b", "1/3", "2/3", 0.6752], ["C", "2a", 0, 0, 0.4104]], "relaxed_in": "r²SCAN", "starting_structure": "a calculated one from the Open Quantum Materials Database"}, "values": {"unscreened_plasma_energy_of_free_electrons_eV": 3.63, "least_unscreened_plasma_energy_over_polarisations_eV": 1.29, "polarisation_of_plasmon_and_onset": "across c", "lowest_plasmon_eV": 6.86, "interband_onset_eV": null, "reflectance_percent": {"450 nm": 46, "550 nm": 51, "633 nm": 54, "650 nm": 54}, "permittivity_at_633_nm": {"ε1": 1.5, "ε2": 22}, "dip_in_reflectance": {"wavelength_nm": 400, "reflectance_percent": 42}, "interband_ε2": {"0.5 eV": 62, "0.75 eV": 43, "1 eV": 28, "1.25 eV": 22, "1.5 eV": 19, "2 eV": 21, "3 eV": 12, "5 eV": 9.1}, "colour_CIELAB": {"L*": 77, "a*": 1, "b*": 5, "C*": 5}, "sunlight_absorbed_by_an_opaque_piece_percent": 46, "daylight_through_a_10_nm_film_percent": 27, "width_of_hyperbolic_range_eV": 0.0, "absorption_of_a_small_sphere_in_water_um2_per_um3": {"400 to 700 nm": 14, "700 to 1350 nm": 5.1}, "mean_interband_ε2_from_800_to_2500_nm": 33}, "ground_state": {"method": "r²SCAN", "program": "dft", "energy_above_hull_meV_per_atom": 44, "magnetic_order": "none"}, "notes_on_the_results": {"notes": ["The free electrons' plasma energy is 3.63 eV (4.3 across c and 1.3 along c). The plasmon is given for light polarised across c, where the crystal conducts best. That polarisation's ε₁ first rises through zero at 1.52 eV, but with an ε₂ of 23 that is too damped to count as a plasmon. The lowest zero that is sharp, or has little loss, is the plasmon at 6.86 eV. By axis, the lowest plasmons are: 6.86 eV (a zero at 1.52 eV is too damped) across c and none under 8 eV (a zero at 0.17 eV is too damped) along c.", "Up to 8 eV, the mean ε₂ of the transitions between bands has local peaks of 61 at 0.5 eV, 16 at 3.4 eV, 16 at 4.6 eV and 7.3 at 7.1 eV. For light polarised across c, the ε₂ of the transitions between bands is already over 1 at 0.3 eV, the lowest energy that is looked at, so no onset is given. A clear window, in which it stays under 1 just above the plasmon, is looked for only where the plasmon lies under 5 eV.", "At 633 nm, by axis, ε is −2.8 + 25i across c and 10 + 15i along c. Depending on the polarisation, it reflects 59% across c and 44% along c, a contrast of 16 points by the unrounded values.", "The absorption of a small sphere of it in water has no strong, clear peak between 0.5 and 5 eV, but rises to 60 μm² per μm³ by 5 eV. The sphere's plasmon needs ε₁ near −3.5 and a small ε₂.", "From 0.3 eV, the lowest energy that is looked at, to 1.52 eV, ε₁ is negative for one polarisation and positive for another, and that is the widest of several such stretches. But to count as hyperbolic it has to be larger in size than ε₂ in both, and no such range is 0.05 eV wide. Within that stretch it comes nearest at 0.30 eV, where ε is −99 + 94i across c and 38 + 18i along c."]}, "run_times": {"this_property": ["r²SCAN single point with independent-particle optics (8 atoms, 507 k-points, 103 bands, k·p interpolation between the k-points): 50 s on 4 vCPUs (AMD EPYC)."]}}